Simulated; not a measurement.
{"formula": "NiRh2Zn", "space_group": "P4/mmm", "property": "optical response and colour of a metal", "method": {"name": "r²SCAN", "program": "dft", "known_error": "In our tests on 21 metals, its reflectance near 633 nm missed the measured one by 4 percentage points in the median, but by 19 to 28 in copper, TiN and AuAl₂, and in an earlier test by 38 in VN."}, "notes": ["The spectrum is that of independent particles, without local fields or spin–orbit coupling. The free electrons' damping isn't calculated, but taken as 0.1 eV. The transitions between bands are smeared by 0.1 eV, and their lifetimes, which would smooth peaks and dips, are left out.", "A reflectance is a flat surface's at normal incidence, and the colour is that of its mirror reflection in daylight. They and ε are means over polarisations. The film is free-standing and has that mean ε, and the sunlight is AM1.5G. The sphere is far smaller than the wavelength, and a value for a range is a mean over photon energy.", "These are the figures of the magnetic order that is given, and can change much with that order. The plasma energy and colour can be far off if the moments are false.", "The lowest plasmon is taken as the first energy at which ε₁ rises through zero with an ε₂ under 2, or under 5 if that zero is sharp.", "The remaining notes are on the crystal's structure and ground state.", "r²SCAN can give a metal moments that are too large, or that the real one lacks, and can choose the wrong order."], "structure": {"cell": {"a": 4.146, "c": 2.982}, "sites": [["Ni", "1a", 0, 0, 0], ["Rh", "2e", 0, 0.5, 0.5], ["Zn", "1c", 0.5, 0.5, 0]], "relaxed_in": "r²SCAN", "starting_structure": "a calculated one from the Alexandria database"}, "values": {"unscreened_plasma_energy_of_free_electrons_eV": 4.89, "least_unscreened_plasma_energy_over_polarisations_eV": 4.47, "polarisation_of_plasmon_and_onset": "along c", "lowest_plasmon_eV": null, "interband_onset_eV": null, "reflectance_percent": {"450 nm": 62, "550 nm": 61, "633 nm": 68, "650 nm": 69}, "permittivity_at_633_nm": {"ε1": -13, "ε2": 20}, "interband_ε2": {"0.5 eV": 96, "0.75 eV": 86, "1 eV": 65, "1.25 eV": 47, "1.5 eV": 30, "2 eV": 19, "3 eV": 14, "5 eV": 4.6}, "plasmonic_quality_−ε1/ε2_at_633_nm": 0.65, "colour_CIELAB": {"L*": 83, "a*": 5, "b*": 1, "C*": 5}, "sunlight_absorbed_by_an_opaque_piece_percent": 30, "daylight_through_a_10_nm_film_percent": 22, "width_of_hyperbolic_range_eV": 0.0, "absorption_of_a_small_sphere_in_water_um2_per_um3": {"400 to 700 nm": 14, "700 to 1350 nm": 3.1}, "mean_interband_ε2_from_800_to_2500_nm": 64}, "ground_state": {"method": "r²SCAN", "program": "dft", "energy_above_hull_meV_per_atom": 50, "magnetic_order": "antiferromagnetic"}, "notes_on_the_results": {"notes": ["The free electrons' plasma energy is 4.89 eV (4.5 across c and 5.6 along c). The plasmon is given for light polarised along c, where the crystal conducts best. That polarisation's ε₁ first rises through zero at 5.59 eV, but with an ε₂ of 3.7 that is too damped to count as a plasmon. With such a loss a zero counts only if its width is under a fifth of its energy, and this one's width is 1.17 eV. That polarisation has no plasmon up to 24 eV.", "For light polarised along c, the ε₂ of the transitions between bands is already over 1 at 0.3 eV, the lowest energy that is looked at, so no onset is given.", "The absorption of a small sphere of it in water has no strong, clear peak between 0.5 and 5 eV, but rises to 107 μm² per μm³ by 5 eV. The sphere's plasmon needs ε₁ near −3.5 and a small ε₂.", "From 5.60 eV to 5.96 eV, ε₁ is negative for one polarisation and positive for another. But to count as hyperbolic it has to be larger in size than ε₂ in both, and no such range is 0.05 eV wide. Within that stretch it comes nearest at 5.84 eV, where ε is −1.2 + 4.9i across c and 1.5 + 5.7i along c.", "The remaining notes are on the crystal's structure and ground state.", "Another structure of this formula, one built by analogy with a form of FeRh₂Zn, in space group Fm-3m, lies 21 meV per atom below the crystal."]}, "run_times": {"this_property": ["r²SCAN single point with independent-particle optics (8 atoms, 792 k-points, 396-point k-mesh for the optics, 129 bands, k·p interpolation between the k-points, spin-polarised): 3.0 min on 4 vCPUs (Intel Xeon)."]}}